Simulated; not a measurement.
{"formula": "Ag8Cr3O12I2", "space_group": "P6_3/m", "property": "band gap", "method": {"name": "HSE06, without phonons or spin–orbit coupling, but for the values that name the coupling", "program": "dft", "known_error": "We have no test on chromates, and in our tests on 35 oxides of other early transition metals with wide gaps, HSE06 lay 1.0 eV above the measured edge of absorption on average."}, "notes": ["The chromate ion also absorbs light below this gap, by an excitation within the ion, so the gap is no edge of absorption.", "The change that spin–orbit coupling makes to the gap is from HSE06 made self-consistent with it."], "values": {"band_gap_eV": 2.48, "gap_type": "direct", "valence_top_at": "M", "conduction_bottom_at": "M", "least_direct_gap_eV": 2.48, "band_gap_with_spin_orbit_eV": 2.44, "least_direct_gap_with_spin_orbit_eV": 2.44}, "structure": {"cell": {"a": 9.418, "c": 10.203}, "sites": [["Ag", "2b", 0, 0, 0], ["Ag", "2c", "1/3", "2/3", 0.25], ["Ag", "12i", -0.0035, 0.3691, 0.5741], ["Cr", "6h", 0.0022, 0.2815, 0.25], ["I", "4f", "1/3", "2/3", 0.5247], ["O", "6h", 0.0402, 0.4742, 0.25], ["O", "6h", 0.3484, 0.1949, 0.25], ["O", "12i", 0.083, 0.253, 0.1146]], "relaxed_in": "r²SCAN", "starting_structure": "a calculated one from the Materials Project"}, "ground_state": {"method": "r²SCAN", "program": "dft", "energy_above_hull_meV_per_atom": 0, "band_gap_eV": 1.58, "band_gap_with_spin_orbit_eV": 1.56, "magnetic_order": "none"}, "run_times": {"this_property": ["HSE06 single point with band energies (50 atoms, 2×2×2 k-mesh, bands at 2 k-points): 46 s on 32 vCPUs (Intel Xeon).", "HSE06 single point (50 atoms, 2×2×2 k-mesh): 72 s on 16 vCPUs (Intel Xeon).", "HSE06+SOC single point (50 atoms, 2×2×2 k-mesh): 3.5 min on 32 vCPUs (Intel Xeon).", "Together these used 2.6 vCPU-hours."]}}